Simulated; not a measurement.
{"formula": "Rb2MnTiS4", "space_group": "Fddd", "property": "band gap", "method": {"name": "HSE06, without phonons or spin–orbit coupling", "program": "dft", "known_error": "In our tests on 44 magnetic insulators of 3d metals, HSE06 missed the measured gap, mostly an edge of absorption, by 0.7 eV on average, and was usually too wide."}, "notes": ["HSE06's band edges were sought on its k-mesh, at points where the ground state's bands lie at or near their edges, and where its own levels pointed to a narrower gap. So a place that symmetry doesn't fix is usually taken from those bands, and is only rough.", "Coordinates of k are in the reciprocal axes of the conventional cell.", "The remaining notes are on the crystal's structure and ground state.", "r²SCAN+rVV10 can choose the wrong magnetic order, or give one to a crystal that really has none."], "values": {"band_gap_eV": 2.19, "gap_type": "indirect", "valence_top_at": "near k = (0.49, 0.02, 0)", "conduction_bottom_at": "Γ", "least_direct_gap_eV": 2.69, "least_direct_gap_at": "near k = (0.28, 0, 0)"}, "structure": {"origin_choice": 2, "cell": {"a": 5.81, "b": 13.29, "c": 23.426}, "sites": [["Rb", "16g", 0.125, 0.125, 0.3019], ["Mn", "8a", 0.125, 0.125, 0.125], ["Ti", "8b", 0.125, 0.125, 0.625], ["S", "32h", 0.113, 0.2768, 0.8219]], "relaxed_in": "r²SCAN+rVV10", "starting_structure": "a calculated one from the Alexandria database"}, "ground_state": {"method": "r²SCAN+rVV10", "program": "dft", "energy_above_hull_meV_per_atom": 30, "band_gap_eV": 1.16, "magnetic_order": "antiferromagnetic"}, "run_times": {"this_property": ["HSE06 single point with band energies (16 atoms, 24 k-points, bands at 2 k-points, spin-polarised): 79 s on 16 vCPUs (AMD EPYC)."]}}